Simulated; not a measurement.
{"formula": "BaYAgTeSe2", "space_group": "Cmcm", "property": "relaxed structure and formation energy", "method": {"name": "r²SCAN+rVV10", "program": "dft"}, "notes": ["A learned potential took the relaxation's first steps, and DFT finished it. No distortion of lower symmetry was looked for, except any that an order of spins or orbitals brings, so the crystal may be unstable against one.", "The values with spin–orbit coupling rest on a further run, with no atom moved. All the others leave it out.", "The hull is built from a list of measured and predicted phases of these elements, in the same method. Most of those were relaxed by a learned potential and then loosely by DFT, which in a few left the potential's cell as it was.", "In our tests the cohesive energies of 22 transition metals missed by 0.4 eV per atom on average, and a compound carries its elements' errors in proportion.", "Our list of phases has no other structure of this formula, so none was compared.", "r²SCAN+rVV10 puts Cu's and Ag's filled d levels too high, so such a compound's gap is typically 0.6 to 1.1 eV too narrow, and can close.", "With spin–orbit coupling a gap in r²SCAN+rVV10 is usually too narrow, so it needn't be nearer the real one than the gap without."], "caution": "Some of these results are doubtful; see the notes after them.", "values": {"formation_energy_eV_per_atom": -1.669, "energy_above_hull_meV_per_atom": 68, "cohesive_energy_eV_per_atom": 4.61, "band_gap_eV": 1.28, "gap_is_direct": false, "least_direct_gap_eV": 1.42, "density_g_per_cm3": 5.88, "volume_Å3_per_atom": 29.17, "magnetic_order": "none", "formation_energy_with_spin_orbit_eV_per_atom": -1.666, "band_gap_with_spin_orbit_eV": 1.15, "least_direct_gap_with_spin_orbit_eV": 1.28, "dimensions_of_bonding": 3, "is_polar": false, "nearest_neighbours_Å": {"Ag–Se": 2.63, "Ag–Te": 2.76, "Y–Se": 2.93, "Ba–Se": 3.37}, "neighbours": {"Ag": "2 Se at 2.63 Å and 2 Te at 2.76 Å [AgSe₂Te₂ tetrahedron, angles 102 to 111°]", "Ba": "6 Se (4 at 3.37 and 2 at 4.00 Å), 2 Te at 3.40 Å and 2 Ag at 3.63 Å", "Y": "4 Se at 2.93 Å and 2 Te at 3.09 Å [YSe₄Te₂ octahedron, angles 85 to 95°]", "Te": "2 Ag at 2.76 Å (102° apart), 2 Y at 3.09 Å and 2 Ba at 3.40 Å", "Se": "1 Ag at 2.63 Å, 2 Y at 2.93 Å and 3 Ba (2 at 3.37 and 1 at 4.00 Å)"}, "shortest_distances_of_other_pairs_Å": {"Ag–Y": 3.55}, "lowest_mixture_of_other_formulas": [{"formula": "BaY2Se4", "space_group": "Pnma", "share_of_atoms": 0.583, "formation_energy_eV_per_atom": -2.323, "structure_is_from": "the Materials Project"}, {"formula": "BaAg2Te2", "space_group": "Pnma", "share_of_atoms": 0.417, "formation_energy_eV_per_atom": -0.917, "structure_is_from": "the Materials Project"}], "energy_above_that_mixture_meV_per_atom": 68}, "structure": {"cell": {"a": 4.293, "b": 14.589, "c": 11.178}, "sites": [["Ag", "4c", 0, 0.4723, 0.25], ["Ba", "4c", 0, 0.772, 0.25], ["Y", "4a", 0, 0, 0], ["Te", "4c", 0, 0.0909, 0.25], ["Se", "8f", 0, 0.3703, 0.0561]], "relaxed_in": "r²SCAN+rVV10", "before_relaxation": {"source": "a calculated one from the Open Quantum Materials Database", "space_group": "Cmcm", "cell": {"a": 4.317, "b": 14.777, "c": 11.245}, "sites": [["Ag", "4c", 0, 0.4727, 0.25], ["Ba", "4c", 0, 0.773, 0.25], ["Y", "4a", 0, 0, 0], ["Te", "4c", 0, 0.0915, 0.25], ["Se", "8f", 0, 0.3711, 0.0558]]}}, "notes_on_the_results": {"notes": ["In a separate calculation of its elastic constants at 0 K, a strain lowered the structure's energy, so it came out mechanically unstable. These values are for it undistorted.", "Through its 2 Te and 2 Se, Ag shares edges with 3 Ba and 4 Y, and corners with 2 Ag (Ag–Te–Ag 102°) and 4 Ba. Through its 2 Te and 6 Se, Ba shares faces with 2 Ba, edges with 3 Ag, 4 Ba and 6 Y, and corners with 4 Ag and 4 Y. Through its 2 Te and 4 Se, Y shares edges with 4 Ag, 6 Ba and 2 Y, and corners with 4 Ba and 2 Y (Y–Te–Y 129°).", "The formation energy is relative to fcc Ag, bcc Ba, hcp Y (ferromagnetic in r²SCAN+rVV10, unlike the real metal; the moments lower that metal by about 40 meV per Y atom), trigonal Te and trigonal Se.", "No moments survive from a start with parallel spins.", "The band gap is indirect, from Γ to the zone-boundary point k = (0, 1, 0). The least direct gap lies at a point near k = (0, 0.83, 0). Here k is in the reciprocal axes of the conventional cell."], "on_the_method": {"known_error": "On compounds with a large volume per atom in our tests, it missed measured formation enthalpies by 0.06 eV per atom and volumes by 1.7% on average. Its competing phases and elements may have used any of our builds. Put on one zero, their energies agreed within 0.13 meV per atom in nine of ten, but about one magnetic run in fifty ended in another state."}}, "run_times": {"relaxation_and_ground_state": ["The learned potential PET-MAD, first guess at the structure, which DFT may not use (12 atoms): 12 s on 4 vCPUs (AMD EPYC).", "r²SCAN+rVV10 single point, 3 runs (12 atoms): from 9 s (24 k-points) to 18 s (120 k-points) on 4 vCPUs (AMD EPYC), summing to 45 s.", "r²SCAN+rVV10 relaxation (12 atoms, 24 k-points, 6 steps): 25 s on 4 vCPUs (AMD EPYC).", "r²SCAN+rVV10 single point with band energies (12 atoms, 24 k-points, bands at 52 k-points): 10 s on 16 vCPUs (AMD EPYC).", "r²SCAN+rVV10 single point with band energies (12 atoms, 24 k-points, bands at 8 k-points): 12 s on 4 vCPUs (AMD EPYC).", "r²SCAN+rVV10+SOC single point with band energies, 2 runs (12 atoms, 24 k-points): 7 s (bands at 10 k-points) and 21 s (with a search for the band edges over many further k-points) on 16 vCPUs (AMD EPYC).", "Together these used 16 vCPU-minutes."]}}